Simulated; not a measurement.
{"material": "amorphous SiO₂/largely crystalline HfO₂ with an oxide layer of 75% Lu and 25% W", "family": "dipole layers between amorphous silica and largely crystalline hafnia", "design": {"dopant": "W", "codopant": "Lu", "share": 75}, "added_cations_1e14_per_cm2": {"Lu": 5.44, "W": 1.81}, "method": "Learned potentials made this structure. NEP89 quenched the two films, and PET-MAD relaxed them, and then, with every mass set to 25 u, melted the middle of the stack at 5000 K, held it at 3200 K for 4.5 ps, cooled it to 1400 K in 9 ps and then to 100 K, and relaxed it. r²SCAN at 500 eV (PAW, Γ point, dipole correction) then relaxed it for up to 12 steps, towards 0.12 eV/Å. Atoms tagged 0 stayed where the potentials put them, and those tagged 2 moved as one body. The undoped stacks' and crystalline oxides' values were calculated beforehand in the DFT code, with the same PAW files. A threshold shift is the vacuum step of a blank, which is the same stack with a layer of HfO₂, less this stack's.", "check_against_measurements": "This method missed its check: for six elements, differences between mean shifts were 0.32 V off, where 0.25 was allowed and predicting no change gives 0.44. That supports a large change's direction, and not its size. The other quantities are unchecked. No measured shift was compared for Lu. No measured shift was compared for W.", "limits": "There is no silicon channel, gate metal or fixed charge, and the layer was put at the interface by hand. The potentials have no explicit long-range electrostatics. PET-MAD's energies favour large dipoles more than r²SCAN's do, so it probably exaggerates differences between layers. The slab's free faces can set its gap. The melt's height is fixed by an assumed volume for each oxide, which the added thickness mostly repeats.", "note": "This is one small glass. Its step scatters from glass to glass by 0.6 to 1.2 V, depending on the layer, so only the mean of many is a prediction. A state's shares are as the DFT code divides it among the atoms, and another division would give other shares.", "zero_of_the_shifts": "The blank only adds HfO₂ to HfO₂, which should shift nothing, yet its vacuum step lies 0.26 ± 0.05 V from that of the stack with no layer, for an unknown cause. So the zero of these shifts is unsure by about that much, and those from the blank were mostly more negative than the measured ones. This layer's mean shift is negative from the blank and positive from the stack with no layer, so the calculation doesn't show which way it moves a threshold.", "threshold_shift_of_all_cells_V": {"mean": -0.104, "standard_error": 0.07, "cells": 127, "mean_from_the_stack_with_no_layer": 0.164}, "r2SCAN": {"vacuum_step_hafnia_less_silica_eV": -1.353, "slab_gap_eV": 3.011, "highest_filled_state_shares": {"O": 0.91, "Si": 0.03, "Hf": 0.0, "Lu": 0.05, "W": 0.0}, "lowest_empty_state_shares": {"O": 0.4, "Si": 0.0, "Hf": 0.07, "Lu": 0.01, "W": 0.52}, "threshold_shift_V": -0.438, "largest_force_left_eV_per_angstrom": 0.066, "dopants": {"Lu": {"effective_coordination_number": 5.47, "oxygen_bond_angstrom": 2.222, "share_of_its_oxygens_on_Si": 0.26, "share_of_its_oxygens_on_Hf": 0.74}, "W": {"effective_coordination_number": 4.56, "oxygen_bond_angstrom": 1.853, "share_of_its_oxygens_on_Si": 0.0, "share_of_its_oxygens_on_Hf": 0.82}}, "Si_O_Si_bridges": 44, "oxygens_on_one_Si": 8, "O_O_bonds": 0}, "structure_from_the_learned_potentials": {"cell_angstrom": [10.5, 10.5, 30.0], "elements": "O O Si O Si O Si O O O O Si O Si O O Si O O O O O O Si O O O O Si O O O Si Si Si O O Si O O Si O Si O O Si Si O O Si O Si Si O Si Si O O O O O O O O O O O Si O O Si Si Hf O O Hf O Hf Hf O O O O O O Hf O Hf O O O O O Hf Hf O Hf Hf O O Hf Hf O O Hf Hf Hf O O Hf O Hf O O O O O O Hf Hf O O O Hf O Hf O O O O O O O O O O O O Hf O O O Hf Hf O O O O O Lu O O W O O Lu Lu O W O Lu O O O Lu O Lu", "tags": "11100011000100101010111111001111011110100100110001010000101110011011010122222211221222221121222212211121121121211122221212121121112111112112112111111111111111111111111", "positions_angstrom": [[6.801, 2.31, 10.583], [3.507, 5.306, 10.192], [0.623, 6.198, 11.122], [10.055, 2.446, 9.243], [4.059, 4.326, 6.293], [10.076, 6.903, 8.084], [3.421, 6.27, 11.502], [8.167, 8.774, 12.375], [9.13, 8.247, 6.206], [6.52, 6.773, 8.047], [8.006, 0.011, 6.138], [4.455, 9.146, 11.008], [5.602, 4.932, 6.227], [1.937, 6.441, 5.985], [1.099, 7.323, 10.037], [5.473, 0.71, 6.875], [6.158, 5.16, 12.32], [7.048, 4.171, 8.279], [7.356, 6.292, 12.579], [9.766, 10.467, 7.991], [8.818, 0.684, 10.559], [5.682, 8.41, 10.24], [3.973, 10.489, 10.203], [2.85, 1.112, 9.726], [4.958, 3.161, 9.288], [9.79, 6.708, 11.896], [3.003, 5.303, 5.447], [2.064, 6.485, 7.61], [1.122, 0.972, 11.945], [6.002, 6.776, 18.686], [2.672, 2.769, 9.98], [6.443, 3.992, 13.422], [3.913, 1.186, 6.719], [8.304, 7.392, 11.666], [6.424, 3.61, 9.688], [3.464, 7.863, 11.182], [10.273, 4.526, 13.917], [9.46, 9.825, 6.501], [6.38, 4.836, 10.75], [7.665, 1.368, 8.332], [1.809, 9.397, 6.242], [8.004, 7.451, 10.063], [6.841, 5.403, 7.224], [6.835, 9.361, 8.251], [9.768, 3.474, 16.479], [10.358, 3.273, 10.657], [6.793, 7.977, 9.106], [0.389, 10.054, 5.717], [3.007, 0.001, 6.01], [3.691, 0.083, 13.513], [3.948, 2.685, 6.0], [3.572, 3.959, 9.3], [1.074, 7.456, 8.445], [0.328, 6.162, 5.68], [9.141, 1.09, 9.007], [9.542, 6.713, 6.558], [1.742, 0.062, 16.614], [3.537, 4.511, 7.773], [4.671, 9.7, 12.544], [2.579, 0.865, 12.674], [0.317, 4.791, 10.361], [3.166, 1.264, 8.165], [1.465, 8.93, 7.805], [8.925, 3.272, 11.437], [1.916, 6.03, 12.104], [2.218, 7.992, 5.48], [0.014, 0.248, 12.795], [8.092, 1.87, 11.434], [8.254, 5.712, 6.444], [1.483, 0.502, 10.382], [6.946, 0.243, 7.381], [1.606, 9.316, 15.517], [9.901, 8.839, 24.116], [2.897, 2.342, 22.547], [8.146, 4.746, 24.543], [8.149, 0.932, 23.028], [9.895, 2.344, 22.544], [4.648, 0.932, 23.031], [7.993, 3.723, 17.502], [6.404, 4.185, 18.918], [2.897, 7.59, 22.531], [1.149, 9.984, 24.548], [10.149, 9.251, 18.82], [8.152, 9.988, 24.549], [9.899, 5.062, 22.728], [6.399, 8.841, 24.12], [6.397, 10.316, 22.738], [1.15, 6.177, 23.011], [6.922, 0.122, 15.031], [1.208, 1.043, 20.884], [4.645, 9.987, 24.553], [0.801, 2.552, 11.741], [9.904, 7.59, 22.528], [2.899, 3.595, 24.129], [6.398, 3.598, 24.124], [8.146, 2.302, 24.5], [2.779, 7.57, 20.397], [9.897, 3.596, 24.126], [9.9, 10.316, 22.732], [1.742, 8.05, 16.569], [6.372, 1.986, 14.301], [6.448, 7.64, 20.456], [4.65, 2.3, 24.504], [5.688, 0.456, 17.949], [7.5, 0.416, 16.905], [1.149, 0.931, 23.026], [0.331, 1.7, 16.578], [1.08, 6.35, 20.725], [1.149, 7.541, 24.486], [10.033, 7.827, 20.287], [1.149, 4.74, 24.544], [2.887, 2.316, 20.383], [1.508, 2.902, 15.428], [2.882, 1.158, 18.76], [6.399, 5.063, 22.723], [8.152, 7.548, 24.482], [6.394, 2.343, 22.544], [2.9, 5.06, 22.73], [3.006, 6.493, 16.72], [8.149, 6.181, 23.009], [6.384, 9.482, 20.06], [4.65, 4.744, 24.545], [8.227, 6.906, 20.788], [2.898, 8.838, 24.119], [7.764, 8.971, 17.407], [6.422, 0.929, 19.907], [1.144, 2.297, 24.501], [1.25, 3.545, 20.202], [8.142, 1.045, 20.938], [1.23, 8.874, 20.774], [6.401, 7.593, 22.53], [9.345, 4.087, 19.095], [0.18, 1.426, 18.504], [10.054, 6.727, 18.629], [3.075, 9.065, 19.086], [3.054, 6.34, 18.804], [4.652, 7.547, 24.482], [10.184, 6.064, 15.891], [0.618, 5.038, 19.043], [2.899, 10.315, 22.735], [4.664, 5.825, 12.478], [4.668, 6.552, 20.809], [4.649, 6.179, 23.009], [1.324, 10.316, 19.272], [2.316, 5.612, 14.99], [2.921, 9.558, 14.582], [4.676, 1.286, 20.857], [0.142, 9.045, 14.967], [9.35, 0.601, 15.992], [6.574, 7.407, 16.616], [4.531, 5.038, 17.184], [7.018, 2.528, 16.087], [4.917, 5.178, 18.917], [7.738, 1.359, 12.919], [3.96, 3.996, 19.892], [8.494, 5.713, 14.556], [9.749, 8.017, 16.795], [4.551, 1.204, 14.307], [0.819, 4.623, 15.352], [8.174, 7.692, 15.162], [9.775, 2.29, 20.252], [1.545, 4.927, 17.302], [7.447, 5.372, 16.436], [4.47, 7.937, 16.577], [8.89, 9.948, 13.884], [7.829, 1.819, 18.493], [3.905, 10.042, 17.425]]}, "structure_after_r2SCAN": {"cell_angstrom": [10.5, 10.5, 30.0], "elements": "O O Si O Si O Si O O O O Si O Si O O Si O O O O O O Si O O O O Si O O O Si Si Si O O Si O O Si O Si O O Si Si O O Si O Si Si O Si Si O O O O O O O O O O O Si O O Si Si Hf O O Hf O Hf Hf O O O O O O Hf O Hf O O O O O Hf Hf O Hf Hf O O Hf Hf O O Hf Hf Hf O O Hf O Hf O O O O O O Hf Hf O O O Hf O Hf O O O O O O O O O O O O Hf O O O Hf Hf O O O O O Lu O O W O O Lu Lu O W O Lu O O O Lu O Lu", "tags": "11100011000100101010111111001111011110100100110001010000101110011011010122222211221222221121222212211121121121211122221212121121112111112112112111111111111111111111111", "positions_angstrom": [[6.833, 2.353, 10.595], [3.539, 5.382, 10.174], [0.654, 6.214, 11.123], [10.055, 2.446, 9.243], [4.059, 4.326, 6.293], [10.076, 6.903, 8.084], [3.462, 6.352, 11.486], [8.231, 8.84, 12.308], [9.13, 8.247, 6.206], [6.52, 6.773, 8.047], [8.006, 0.011, 6.138], [4.513, 9.207, 10.994], [5.602, 4.932, 6.227], [1.937, 6.441, 5.985], [1.099, 7.347, 10.038], [5.473, 0.71, 6.875], [6.195, 5.209, 12.294], [7.048, 4.171, 8.279], [7.402, 6.335, 12.577], [9.766, 10.467, 7.991], [8.825, 0.693, 10.557], [5.692, 8.394, 10.236], [4.046, 10.537, 10.171], [2.907, 1.153, 9.725], [4.973, 3.206, 9.332], [9.813, 6.724, 11.919], [3.003, 5.303, 5.447], [2.064, 6.485, 7.61], [1.241, 1.027, 11.938], [6.46, 7.124, 18.462], [2.699, 2.807, 9.97], [6.385, 3.963, 13.313], [3.913, 1.186, 6.719], [8.328, 7.437, 11.638], [6.446, 3.647, 9.701], [3.483, 7.962, 11.226], [10.708, 4.743, 13.749], [9.46, 9.825, 6.501], [6.437, 4.902, 10.725], [7.665, 1.368, 8.332], [1.809, 9.397, 6.242], [8.025, 7.455, 10.042], [6.841, 5.403, 7.224], [6.835, 9.361, 8.251], [10.131, 3.705, 16.249], [10.394, 3.283, 10.647], [6.793, 7.977, 9.106], [0.389, 10.054, 5.717], [3.007, 0.001, 6.01], [3.855, 0.189, 13.467], [3.948, 2.685, 6.0], [3.592, 4.011, 9.312], [1.074, 7.456, 8.445], [0.328, 6.162, 5.68], [9.141, 1.09, 9.007], [9.542, 6.713, 6.558], [2.084, 0.285, 16.469], [3.537, 4.511, 7.773], [4.837, 9.838, 12.477], [2.718, 0.994, 12.666], [0.339, 4.812, 10.359], [3.166, 1.264, 8.165], [1.465, 8.93, 7.805], [8.977, 3.282, 11.456], [1.962, 6.085, 12.081], [2.218, 7.992, 5.48], [0.136, 0.273, 12.749], [8.125, 1.892, 11.426], [8.254, 5.712, 6.444], [1.564, 0.523, 10.392], [6.946, 0.243, 7.381], [1.883, 9.477, 15.464], [10.404, 9.253, 23.902], [3.4, 2.756, 22.333], [8.649, 5.16, 24.328], [8.652, 1.345, 22.813], [10.398, 2.758, 22.33], [5.151, 1.345, 22.816], [8.39, 3.985, 17.298], [6.853, 4.531, 18.734], [3.4, 8.003, 22.316], [1.652, 10.397, 24.334], [10.585, 9.578, 18.626], [8.655, 10.402, 24.334], [10.402, 5.476, 22.514], [6.902, 9.254, 23.906], [6.9, 10.73, 22.524], [1.654, 6.591, 22.796], [7.08, 0.214, 15.083], [1.702, 1.391, 20.648], [5.148, 10.401, 24.339], [0.866, 2.592, 11.723], [10.407, 8.004, 22.314], [3.402, 4.009, 23.914], [6.901, 4.012, 23.909], [8.65, 2.716, 24.285], [3.274, 7.954, 20.165], [10.4, 4.01, 23.912], [10.403, 10.73, 22.518], [2.031, 8.235, 16.522], [6.513, 2.094, 14.293], [6.968, 7.978, 20.232], [5.153, 2.714, 24.29], [6.11, 0.747, 17.89], [7.892, 0.63, 16.832], [1.652, 1.344, 22.812], [0.667, 1.938, 16.337], [1.584, 6.73, 20.535], [1.652, 7.955, 24.272], [10.524, 8.19, 20.115], [1.652, 5.154, 24.33], [3.362, 2.654, 20.155], [1.925, 3.148, 15.276], [3.343, 1.523, 18.508], [6.902, 5.477, 22.508], [8.655, 7.961, 24.267], [6.897, 2.756, 22.329], [3.404, 5.474, 22.516], [3.414, 6.78, 16.534], [8.652, 6.594, 22.794], [6.999, 9.83, 19.947], [5.153, 5.158, 24.33], [8.724, 7.225, 20.604], [3.402, 9.252, 23.904], [8.147, 9.164, 17.279], [6.908, 1.278, 19.785], [1.648, 2.711, 24.286], [1.724, 3.895, 20.023], [8.656, 1.426, 20.751], [1.735, 9.245, 20.536], [6.904, 8.007, 22.315], [9.816, 4.402, 18.839], [0.619, 1.743, 18.263], [10.503, 7.031, 18.508], [3.56, 9.419, 18.814], [3.496, 6.67, 18.608], [5.155, 7.96, 24.267], [10.573, 6.288, 15.744], [1.086, 5.366, 18.871], [3.402, 10.728, 22.52], [4.725, 5.921, 12.437], [5.162, 6.912, 20.588], [5.152, 6.593, 22.795], [1.798, 10.654, 19.014], [2.706, 5.884, 14.812], [3.124, 9.585, 14.44], [5.133, 1.633, 20.664], [0.408, 9.256, 14.945], [9.637, 0.875, 15.791], [6.911, 7.681, 16.362], [4.971, 5.37, 16.996], [7.348, 2.735, 15.948], [5.371, 5.532, 18.733], [7.81, 1.382, 12.918], [4.42, 4.352, 19.708], [8.943, 5.97, 14.373], [10.099, 8.208, 16.716], [4.686, 1.23, 14.403], [1.236, 4.864, 15.198], [8.561, 7.954, 14.97], [10.276, 2.641, 20.026], [1.972, 5.192, 17.125], [7.832, 5.625, 16.206], [4.827, 8.25, 16.351], [9.03, 9.975, 13.866], [8.261, 2.129, 18.33], [4.356, 10.45, 17.127]]}, "run_times": ["melt and quench of 2 cells with the learned potential PET-MAD, 64 runs (167 atoms): 3,317 to 6,830 s each on 4 vCPUs (AMD EPYC).", "r²SCAN relaxation, 128 runs (167 atoms): 148 to 882 s each on 16 vCPUs (AMD EPYC, Intel Xeon).", "HSE06 single point, 4 runs (167 atoms): 535 to 853 s each on 16 vCPUs (AMD EPYC, Intel Xeon)."]}